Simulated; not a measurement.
{"formula": "Mn(AsF6)2", "space_group": "I-42d", "property": "band gap", "method": {"name": "HSE06, without phonons or spin–orbit coupling", "program": "dft", "known_error": "We have no test on such salts of divalent manganese, and in our tests on ten ionic halides without moments, to which it gave 4 to 6 eV, HSE06 was 1.1 to 2.6 eV narrower than the measured band gap."}, "notes": ["Excitations within a partly filled d shell can absorb light far below this gap.", "The remaining notes are on the crystal's structure and ground state.", "r²SCAN+U can choose the wrong magnetic order, or give one to a crystal that really has none."], "caution": "The crystal's structure or ground state is in some doubt; see the notes after the results.", "values": {"band_gap_eV": 5.94, "gap_type": "direct", "valence_top_at": "Γ", "conduction_bottom_at": "Γ", "least_direct_gap_eV": 5.94, "sizes_of_the_largest_moments_within_atomic_spheres_μB": {"Mn": 4.35}}, "structure": {"cell": {"a": 7.496, "c": 15.316}, "sites": [["Mn", "4a", 0, 0, 0], ["As", "8c", 0, 0, 0.2185], ["F", "16e", 0.0405, 0.1514, 0.8672], ["F", "16e", 0.0445, 0.1605, 0.7068], ["F", "16e", 0.0634, 0.2287, 0.2158]], "relaxed_in": "r²SCAN+U (U = 1.7 eV on Mn)", "starting_structure": "a measured one from the Crystallography Open Database"}, "ground_state": {"method": "r²SCAN+U", "program": "dft", "energy_above_hull_meV_per_atom": 0, "band_gap_eV": 4.76, "magnetic_order": "antiferromagnetic", "kind_of_order_is_decided_in_this_method": false}, "notes_on_the_results": {"notes": ["The remaining notes are on the crystal's structure and ground state.", "The magnetic order is undecided, since the lowest states are too close to rank with confidence.", "The gap depends on the order: in r²SCAN+U and on the same k-points, another state, with a net moment of 5.0 μB per formula unit, has a gap that is 0.16 eV narrower."]}, "run_times": {"this_property": ["HSE06 single point with band energies (30 atoms, 16 k-points, bands at 1 k-point, spin-polarised): 90 s on 16 vCPUs (AMD EPYC)."]}}